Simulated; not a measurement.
{"formula": "FeRuIr", "space_group": "Imm2", "property": "a calculation that gave no result", "of": {"calculation": "magnetocrystalline anisotropy", "settings": {"functional": "r2SCAN", "self-consistent": false}}, "method": {"name": "magnetocrystalline anisotropy, for the crystal as relaxed in r²SCAN", "program": "dft"}, "notes": ["The remaining notes are on the crystal's structure and ground state.", "r²SCAN puts the magnetic metals Cr, Fe and Co too low in energy beside many of their compounds, so one that has been made can seem unstable, most of all where that element is among its competing phases.", "r²SCAN can give a metal moments that are too large, or that the real one lacks, and can choose the wrong order."], "caution": "The crystal's structure or ground state is in some doubt; see the notes after the results.", "structure": {"cell": {"a": 2.706, "b": 3.684, "c": 7.999}, "sites": [["Fe", "2a", 0, 0, 0], ["Ru", "2a", 0, 0, 0.3371], ["Ir", "2a", 0, 0, 0.6652]], "relaxed_in": "r²SCAN", "starting_structure": "a calculated one from the Alexandria database"}, "ground_state": {"method": "r²SCAN", "program": "dft", "energy_above_hull_meV_per_atom": 142, "magnetic_order": "antiferromagnetic"}, "notes_on_the_results": {"notes": ["The anisotropy is not settled, since the spins' response to spin–orbit coupling comes out unstable. An unstable response may be the method's fault, or the calculated collinear order may be no minimum.", "The remaining notes are on the crystal's structure and ground state.", "A non-collinear magnetic order, of which none was calculated, is likely to be lower.", "In its magnetic order, a distortion shifts atoms by up to 0.02 Å, which is averaged out in the structure that is given."]}, "run_times": {"this_calculation": ["r²SCAN single point with force-theorem magnetic anisotropy, stopped by an error, 3 runs (12 atoms, 240 k-points, spin-polarised): 2.2 to 5.8 min each on 16 vCPUs, summing to 13 min."]}}